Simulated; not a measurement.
{"formula": "Sc6PtSb2", "space_group": "P-62m", "property": "Bader charges", "method": {"name": "r²SCAN, with Bader's analysis of the density", "program": "our DFT code", "known_error": "In our tests on over 100 crystals, our DFT code's and VASP's mean charges of an element differed by 0.01 e in the median, and by about 0.3 e at most, in perchlorates, where our DFT code's match a calculation with all the electrons."}, "notes": ["A Bader charge is not an oxidation state: in a salt it's usually smaller, and in an alloy it also counts how the atoms share the space.", "Our own script averages the atoms' charges, and gives any maximum of the density on a bond between two like atoms of a non-metal or metalloid to those atoms.", "Electrons between the atoms, as in an electride, count as an atom's unless the density has a maximum there.", "The values leave out spin–orbit coupling.", "The remaining notes are on the crystal's structure and ground state.", "r²SCAN can give a metal moments that are too large, or that the real one lacks, and can choose the wrong order."], "values": {"mean_charges_e": {"Sc": 1.35, "Pt": -3.58, "Sb": -2.27}, "mean_basin_volumes_Å3": {"Sc": 13.7, "Pt": 40.1, "Sb": 40.3}}, "structure": {"cell": {"a": 7.725, "c": 3.93}, "sites": [["Sc", "3f", 0.3978, 0, 0], ["Sc", "3g", 0.7573, 0, 0.5], ["Pt", "1a", 0, 0, 0], ["Sb", "2d", "1/3", "2/3", 0.5]], "relaxed_in": "r²SCAN", "starting_structure": "a calculated one from the Open Quantum Materials Database"}, "ground_state": {"method": "r²SCAN", "program": "our DFT code", "energy_above_hull_meV_per_atom": 20, "magnetic_order": "ferromagnetic"}, "run_times": {"this_property": ["Our DFT code, r²SCAN single point with Bader charges (9 atoms, 624 k-points, spin-polarised): 2.4 min on 4 vCPUs (AMD EPYC)."]}}